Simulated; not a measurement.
{"formula": "GeSi7", "space_group": "P-43m", "property": "spin–orbit splittings at the band edges", "method": {"name": "r²SCAN with spin–orbit coupling", "program": "dft", "known_error": "In our tests on 11 semiconductors with no atom heavier than tellurium, r²SCAN's split-off energies were typically 5% under the measured ones (in Carrier and Wei, arXiv:cond-mat/0403409), while its gaps are usually too narrow, and its spin splittings have had only one test against measurement (Sakano et al., arXiv:1205.3005)."}, "notes": ["The bands, and so the gap, were made self-consistent with spin–orbit coupling, with no atom moved."], "structure": {"cell": {"a": 5.469}, "sites": [["Ge", "1a", 0, 0, 0], ["Si", "3c", 0, 0.5, 0.5], ["Si", "4e", 0.2524, 0.2524, 0.2524]], "relaxed_in": "r²SCAN", "starting_structure": "a calculated one from the Materials Project"}, "values": {"r²SCAN_gap_without_the_coupling_eV": 0.59, "r²SCAN_gap_with_the_coupling_eV": 0.57, "valence_top_at": "Γ", "conduction_bottom_at": "Γ", "valence_split_off_energy_eV": 0.082, "valence_spin_splitting_meV": 0, "conduction_spin_splitting_meV": 0, "conduction_spin_splitting_coefficient_α_eV_Å": "under 0.05"}, "ground_state": {"method": "r²SCAN", "program": "dft", "energy_above_hull_meV_per_atom": 4, "magnetic_order": "none"}, "notes_on_the_results": {"notes": ["Without the coupling, the valence edge at Γ is a threefold level. With it, the edge there is fourfold, counting spins, and a twofold level lies 82 meV lower, which is the split-off energy.", "Without the coupling, the conduction edge isn't a threefold level that lies clear of the other bands, so it gets no split-off energy.", "Spins at the valence edge: the band's two branches lie within 1 meV of each other. At Γ the level is fourfold, or nearly, so no one Rashba coefficient describes it.", "Spins at the conduction edge: the band's two branches lie within 1 meV of each other. Near Γ they have no splitting that is linear in k, or one with a coefficient under 0.05 eV Å.", "The remaining notes are on the crystal's structure and ground state.", "At its size, the gap in r²SCAN is typically 20 to 40% too narrow, by our tests, and can be under half the real one."]}, "run_times": {"this_property": ["r²SCAN+SOC single point with band energies (8 atoms, 5×5×5 k-mesh, with a search for the band edges): 31 s on 16 vCPUs (AMD EPYC)."]}}